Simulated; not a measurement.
{"formula": "BiScO3", "space_group": "R3c", "property": "Pockels effect", "method": {"name": "r²SCAN perturbation theory for χ⁽²⁾, the Raman tensors, the Born charges and the vibrations at Γ, in a clamped cell at 0 K and at low optical frequency", "program": "The DFT code, with our own scripts for combining those by Veithen, Gonze and Ghosez's formula", "known_error": "In our tests on ten bulk crystals with gaps over 1.5 eV in r²SCAN, a main entry was typically 16% from the measured one and 0.6 to 1.3 times it, but three or four times off against films of AlN and GaN, and other entries were rougher."}, "notes": ["r is in Voigt's notation, with x along a and z along c. Symmetry gives the entries that aren't listed, and all change sign in the inverted crystal.", "Each largest value is over all polarisations of the light and directions of the field. The field's sense, which isn't given, is the one that makes r positive, and its parts' signs follow that.", "A field E changes the refractive index n by −n³rE/2.", "Where a cation has a lone pair, as Pb, Bi and Sn can, r²SCAN can greatly overstate the polar distortion, as it did in PbTiO₃ and Sn₂P₂S₆.", "The tests that give the known error had no compound of Bi.", "The values leave out spin–orbit coupling.", "The remaining notes are on the crystal's structure and ground state.", "With spin–orbit coupling a gap in r²SCAN is usually too narrow, so it needn't be nearer the real one than the gap without."], "values": {"largest_r_pm_per_V": 14.9, "largest_n3r_pm_per_V": 186, "largest_n3r_over_the_permittivity_along_the_field_pm_per_V": 6.2, "of_the_largest_r": {"light_polarised": "at θ = 44° from z and φ = −30° from x", "field": "at θ = 43° from z and φ = −30° from x", "electrons_part_pm_per_V": 1.27, "ions_part_pm_per_V": 13.7, "clamped_permittivity_along_the_field": 32.4, "vibrations_that_give_most": [{"frequency_cm-1": 158, "part_pm_per_V": 5.4, "kinetic_energy": "65% on O, 17% on Bi and 17% on Sc"}, {"frequency_cm-1": 76, "part_pm_per_V": 3.16, "kinetic_energy": "89% on Bi"}, {"frequency_cm-1": 145, "part_pm_per_V": 3.01, "kinetic_energy": "45% on O, 34% on Bi and 21% on Sc"}]}, "of_the_largest_n3r_over_the_permittivity": {"light_polarised": "at θ = 44° from z and φ = −30° from x", "field": "at θ = 23° from z and φ = −30° from x", "refractive_index": 2.317, "r_pm_per_V": 14.1, "electrons_part_pm_per_V": 1.21, "ions_part_pm_per_V": 12.9, "clamped_permittivity_along_the_field": 28.3, "vibrations_that_give_most": [{"frequency_cm-1": 158, "part_pm_per_V": 6.74, "kinetic_energy": "65% on O, 17% on Bi and 17% on Sc"}, {"frequency_cm-1": 327, "part_pm_per_V": 2.79, "kinetic_energy": "67% on O and 32% on Sc"}]}, "r_pm_per_V": {"r33": 12.3, "r13": 9.57, "r51": 8.92, "r22": 2.5}, "electrons_parts_pm_per_V": {"r33": 1.08, "r13": 0.81, "r51": 0.86, "r22": -0.02}, "ions_parts_pm_per_V": {"r33": 11.2, "r13": 8.76, "r51": 8.06, "r22": 2.52}, "refractive_indices_for_light_polarised": {"across c": 2.354, "along c": 2.284}}, "structure": {"cell": {"a": 5.756, "c": 14.423}, "sites": [["Bi", "6a", 0, 0, 0], ["Sc", "6a", 0, 0, 0.2148], ["O", "18b", 0.1013, 0.359, 0.2772]], "relaxed_in": "r²SCAN", "starting_structure": "a calculated one from the Materials Project"}, "ground_state": {"method": "r²SCAN", "program": "dft", "energy_above_hull_meV_per_atom": 27, "magnetic_order": "none"}, "notes_on_the_results": {"notes": ["The electrons' response keeps r²SCAN's own gap, which is about 4.1 eV on its k-mesh, though a mesh can miss the band edges. The cell is clamped, as above its acoustic resonances, so the part that a piezoelectric strain adds is left out.", "The product n³r is largest for about the same light and field as r.", "The remaining notes are on the crystal's structure and ground state.", "Without spin–orbit coupling, a wide gap in r²SCAN of an oxide of Bi is typically within about 10% of the measured edge of absorption."]}, "run_times": {"this_property": ["r²SCAN DFPT Raman tensors and χ⁽²⁾ with their ground state (10 atoms, 3×3×3 k-mesh, 4×4×4 k-mesh for the density and further k-points of its own for the field's response): 60 s on 16 vCPUs (Intel Xeon).", "r²SCAN DFPT Γ-point phonons, permittivity and Born charges with their ground state (10 atoms, 4×4×4 k-mesh, further k-points of its own for the field's response): 18 s on 16 vCPUs (AMD EPYC).", "Together these used 21 vCPU-minutes."]}}